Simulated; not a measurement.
{"formula": "BaS3O9", "space_group": "P2_1", "property": "Seebeck coefficient against doping and temperature", "of": {"carriers": "holes"}, "method": {"name": "Boltzmann equation at a constant relaxation time, on r²SCAN's bands with spin–orbit coupling", "program": "The DFT code and BoltzTraP2 26.3.1", "known_error": "In our only tests with gaps over 1 eV in r²SCAN, on three oxides and TiCoSb, whose gaps reach 2.2 eV, it fell short of all 14 measured coefficients, typically by a third."}, "notes": ["BoltzTraP2 interpolated the bands from 32 k-points that symmetry leaves distinct, and misses further points near the edges by about 1 meV.", "Each mass is that of one parabolic band with as many holes and the same conductivity or Seebeck coefficient.", "The values without an axis are for grains of all orientations side by side. In so low a symmetry the axes are the conductivity's principal ones, which are found anew at each doping and temperature.", "While one sign of carrier conducts, the coefficient depends on how the relaxation time changes with energy, and not on its length. The second set of values has scattering in proportion to the density of states, which in doped crystals missed measurements by more, nearly always falling short, and sometimes had the wrong sign.", "Doping only moves the Fermi level in the static crystal's bands, which is crude at 10²¹ per cm³. Phonon drag and polarons are left out, and whether the crystal can be so doped or so heated isn't calculated.", "The remaining notes are on the crystal's structure and ground state.", "The gap in r²SCAN is typically 20 to 30% too narrow, by our tests."], "caution": "Some of these results are doubtful; see the notes after them.", "structure": {"cell": {"a": 8.088, "b": 7.867, "c": 7.592, "beta": 121.82}, "sites": [["Ba", "2a", 0.2745, 0, 0.3227], ["S", "2a", 0.1066, 0.136, 0.7299], ["S", "2a", 0.2145, 0.5145, 0.2502], ["S", "2a", 0.3748, 0.5221, 0.8743], ["O", "2a", 0.0718, 0.4971, 0.3401], ["O", "2a", 0.0903, 0.5546, 0.0325], ["O", "2a", 0.0181, 0.3013, 0.7036], ["O", "2a", 0.3081, 0.6905, 0.795], ["O", "2a", 0.166, 0.0966, 0.5864], ["O", "2a", 0.2503, 0.0945, 0.944], ["O", "2a", 0.3083, 0.3498, 0.2993], ["O", "2a", 0.3533, 0.6497, 0.3688], ["O", "2a", 0.4278, 0.4149, 0.7565]], "relaxed_in": "r²SCAN", "starting_structure": "a calculated one from the Alexandria database"}, "values": {"net_doping_per_cm3": [1e+18, 1e+19, 1e+20, 1e+21], "seebeck_coefficient_microvolt_per_K": {"300 K": [792, 593, 394, 191], "600 K": [798, 599, 400, 194], "900 K": [807, 608, 409, 205]}, "seebeck_coefficient_with_scattering_by_density_of_states_microvolt_per_K": {"300 K": [788, 590, 392, 192], "600 K": [802, 604, 405, 200], "900 K": [814, 616, 417, 213]}, "seebeck_coefficient_by_axis_microvolt_per_K": {"best conducting": {"300 K": [788, 590, 391, 199], "600 K": [800, 602, 403, 196], "900 K": [808, 610, 411, 206]}, "second": {"300 K": [802, 603, 404, 188], "600 K": [796, 598, 399, 193], "900 K": [803, 604, 406, 201]}, "third": {"300 K": [758, 560, 361, 161], "600 K": [787, 589, 390, 186], "900 K": [818, 620, 422, 222]}}, "conductivity_over_relaxation_time_1e18_per_ohm_m_s": {"300 K": [0.00065, 0.0065, 0.064, 0.59], "600 K": [0.00038, 0.0038, 0.038, 0.35], "900 K": [0.00027, 0.0027, 0.027, 0.25]}, "conductivity_over_relaxation_time_by_axis_1e18_per_ohm_m_s": {"best conducting": {"300 K": [0.0009, 0.009, 0.09, 0.83], "600 K": [0.00054, 0.0054, 0.054, 0.5], "900 K": [0.00039, 0.0039, 0.039, 0.36]}, "second": {"300 K": [0.00087, 0.0087, 0.087, 0.82], "600 K": [0.00053, 0.0053, 0.052, 0.48], "900 K": [0.00037, 0.0037, 0.037, 0.34]}, "third": {"300 K": [0.00017, 0.0017, 0.016, 0.14], "600 K": [8.4e-05, 0.00084, 0.0083, 0.074], "900 K": [5.9e-05, 0.00059, 0.0059, 0.054]}}, "fermi_level_below_the_valence_band_top_eV": {"300 K": [-0.2, -0.14, -0.08, -0.02], "600 K": [-0.43, -0.31, -0.19, -0.07], "900 K": [-0.67, -0.49, -0.31, -0.13]}, "conductivity_mass_in_electron_masses": {"300 K": [43, 43, 44, 47], "600 K": [74, 74, 74, 80], "900 K": [100, 100, 100, 110]}, "seebeck_mass_in_electron_masses": {"300 K": [10, 10, 10, 8.8], "600 K": [5.3, 5.3, 5.2, 4.6], "900 K": [3.8, 3.8, 3.7, 3.3]}, "highest_power_factor_over_relaxation_time_1e10_W_per_m_K2_s": {"300 K": 2.2, "600 K": 1.3, "900 K": 1.0}, "doping_at_that_power_factor_per_cm3": {"300 K": 9e+20, "600 K": 9e+20, "900 K": 1e+21}, "seebeck_coefficient_at_that_power_factor_microvolt_per_K": {"300 K": 198, "600 K": 205, "900 K": 205}, "gap_of_these_bands_eV": 3.41}, "ground_state": {"method": "r²SCAN", "program": "dft", "energy_above_hull_meV_per_atom": 3, "magnetic_order": "none"}, "notes_on_the_results": {"notes": ["The holes are so heavy that they may hop rather than move in bands, which the calculation assumes.", "The bands have a gap of 3.41 eV, against a gap of 3.41 eV without spin–orbit coupling.", "Within 0.3 eV of their top, the valence bands have maxima at the zone-boundary point k = (0.5, 0, 0) (one valley) and at the zone-boundary point k = (0, 0.5, 0.5) (one valley, 0.02 eV lower). Here k is in the reciprocal axes of the conventional cell. Valleys with a barrier of under 15 meV between them count as one.", "The highest power factor is sought among the dopings of 10¹⁷ to 10²¹ per cm³ that give the coefficient the carriers' own sign, and leave the Fermi level within 0.5 eV of the gap. At 900 K it is still rising at one of those limits.", "The remaining notes are on the crystal's structure and ground state.", "The crystal's relaxation moved far from the starting structure."]}, "run_times": {"this_property": ["r²SCAN+SOC single point with band energies, 2 runs (26 atoms, 3×3×3 k-mesh): 78 s (bands at 32 k-points) and 85 s (bands at 40 k-points) on 16 vCPUs (Intel Xeon).", "BoltzTraP2, band interpolation and Boltzmann transport (26 atoms, 30 bands, 32 irreducible k-points): 4 s on 4 vCPUs (Intel Xeon).", "BoltzTraP2, band interpolation and search for valleys (26 atoms, 30 bands, 32 irreducible k-points): 2 s on 4 vCPUs (Intel Xeon).", "Together these used 44 vCPU-minutes."]}}